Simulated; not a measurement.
{"formula": "Mn(C4H4N2)2(SeCN)2", "space_group": "C2/m", "property": "altermagnetism and spin splitting", "method": {"name": "r²SCAN+rVV10", "program": "dft", "known_error": "Its classing of a given order agreed with a second analysis for all 137 antiferromagnets in our tests, so it is as sure as the calculated order and structure."}, "notes": ["The remaining notes are on the crystal's structure and ground state.", "Without a U, the gap in r²SCAN+rVV10 of a compound with moments on an open d shell can be several times too narrow.", "r²SCAN+rVV10 can choose the wrong magnetic order, or give one to a crystal that really has none."], "structure": {"cell": {"a": 10.308, "b": 10.465, "c": 6.937, "beta": 116.27}, "sites": [["Mn", "2a", 0, 0, 0], ["C", "4i", 0.2017, 0, 0.5041], ["C", "8j", 0.1186, 0.2329, 0.839], ["C", "8j", 0.2113, 0.3257, 0.829], ["N", "4i", 0.0956, 0, 0.3402], ["N", "8j", 0.157, 0.1568, 0.01], ["H", "8j", 0.0119, 0.2187, 0.7079], ["H", "8j", 0.1785, 0.3861, 0.6883], ["Se", "4i", 0.3677, 0, 0.7403]], "relaxed_in": "r²SCAN+rVV10", "starting_structure": "a measured one from the Crystallography Open Database"}, "values": {"is_altermagnet": false, "largest_spin_moment_within_a_sphere_μB": 4.1}, "ground_state": {"method": "r²SCAN+rVV10", "program": "dft", "energy_above_hull_meV_per_atom": 265, "magnetic_order": "antiferromagnetic"}, "notes_on_the_results": {"notes": ["In the calculated order, spins are opposed in all of the Mn–Mn pairs at 6.94 Å and in all at 7.34 Å. The real crystal's pattern can be another.", "It isn't an altermagnet, since a translation takes one spin's atoms to the other's, which makes the two spins' bands the same at every k-point. None of the orders that were searched is one.", "The remaining notes are on the crystal's structure and ground state.", "Its volume ends 5% smaller than in the measured structure from which it began. The calculation leaves out thermal and zero-point expansion."]}}